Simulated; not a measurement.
{"formula": "Ti10CoSnSb4", "space_group": "I422", "property": "electric field gradients and quadrupole couplings", "method": {"name": "r²SCAN", "program": "dft", "known_error": "In our tests on 74 crystals, none a known magnet or with a U, 83 quadrupole couplings lay typically 10% from the measured ones, but small ones can be far off, and in four salts with nearly degenerate d orbitals Fe's Mössbauer splittings were mostly 1.6 to 3 times too large."}, "notes": ["The gradients are for atoms at rest. Vzz is the tensor's principal value of largest size. A coupling is the size of eQVzz/h, for the isotope's tabulated quadrupole moment Q (Stone, IAEA, INDC(NDS)-0833, 2021). A site's number counts its element's sites in the structure's order.", "Spin–orbit coupling is left out, which can move the gradients at and beside Sn and Sb. In our tests it moved some heavy elements' by next to nothing, and Bi's in Bi₂Se₃ by over half.", "The gradients are those of the magnetic state, whose order, uneven filling of the orbitals or slight distortion can give a site a gradient or an asymmetry that the structure's symmetry forbids. Where it makes a site's atoms differ, the largest is given. An NQR line leaves out the hyperfine field of that order, which would split it.", "The remaining notes are on the crystal's structure and ground state.", "r²SCAN puts the magnetic metals Cr, Fe and Co too low in energy beside many of their compounds, so one that has been made can seem unstable, most of all where that element is among its competing phases.", "r²SCAN can give a metal moments that are too large, or that the real one lacks, and can choose the wrong order."], "caution": "Some of these results are doubtful; see the notes after them.", "values": {"sites": {"Ti1": {"Vzz_1e21_V_per_m2": -2.38, "asymmetry": 0.19, "isotope": "49Ti", "quadrupole_coupling_size_MHz": 14.2, "highest_NQR_line_MHz": 3.04}, "Ti2": {"Vzz_1e21_V_per_m2": -2.34, "asymmetry": 0.46, "isotope": "49Ti", "quadrupole_coupling_size_MHz": 14.0, "highest_NQR_line_MHz": 2.93}, "Co": {"Vzz_1e21_V_per_m2": 1.74, "asymmetry": 0.0, "isotope": "59Co", "quadrupole_coupling_size_MHz": 17.6, "highest_NQR_line_MHz": 3.78}, "Sn": {"Vzz_1e21_V_per_m2": -0.31, "asymmetry": 0.0}, "Sb": {"Vzz_1e21_V_per_m2": 12.9, "asymmetry": 0.7, "Vzz_axis": "at 62° to its shortest bond (to Ti)", "isotope": "121Sb", "quadrupole_coupling_size_MHz": 170, "highest_NQR_line_MHz": 47.3}}}, "structure": {"cell": {"a": 10.457, "c": 5.234}, "sites": [["Ti", "4c", 0, 0.5, 0], ["Ti", "16k", 0.0752, 0.2188, 0.2381], ["Co", "2a", 0, 0, 0], ["Sn", "2b", 0, 0, 0.5], ["Sb", "8j", 0.1634, 0.6634, 0.25]], "relaxed_in": "r²SCAN", "starting_structure": "a calculated one, made by putting other elements into a structure from the Materials Project or the Crystallography Open Database and relaxing it with the learned potential PET-OMat"}, "ground_state": {"method": "r²SCAN", "program": "dft", "energy_above_hull_meV_per_atom": 12, "magnetic_order": "ferromagnetic"}, "notes_on_the_results": {"notes": ["By Löwdin's projections, Sb's p orbital along the axis of Vzz holds 1.26 electrons, and the two across it 1.31 each on average. These counts move charge from anions to cations, so they compare only between sites with like neighbours, and to about 0.03 electron. In our tests an imbalance of under 0.2 electron followed the gradient poorly.", "At Ti1, Ti2, Co and Sn, a coarser mesh of k-points may change the gradient by up to a quarter, or by 0.04 × 10²¹ V/m² where it is small."]}, "run_times": {"this_property": ["r²SCAN single point with electric field gradients, 2 runs (16 atoms, spin-polarised): 66 s (320 k-points) and 2.5 min (648 k-points) on 16 vCPUs (AMD EPYC).", "r²SCAN single point (16 atoms, 320 k-points, spin-polarised): 86 s on 16 vCPUs (AMD EPYC).", "Together these used 81 vCPU-minutes."]}}